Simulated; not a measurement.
{"formula": "CdO", "space_group": "Fm-3m", "property": "sound speeds, the Debye temperature, and rough estimates of the thermal conductivity", "method": {"name": "Christoffel's equation for sound, starting from the crystal as relaxed in r²SCAN+rVV10", "program": "dft", "run_in": "r²SCAN+rVV10", "by_quantity": ["Debye temperature, longitudinal speed of sound, transverse speed of sound: r²SCAN+rVV10, from the elastic constants"], "in_general": "The elastic constants, from strained cells in the ground state's own method, give the speeds and the Debye temperature. Cahill's model gives the conductivity of a glass, and Slack's formula a rough one for the crystal, with no scattering calculated and the anharmonicity guessed from Poisson's ratio. In our test on 51 measured crystals, with r²SCAN's elastic constants, Slack's was typically off by a factor of 2.6, either way. The ground state's own program gives the stresses. Our own scripts fit the elastic constants to them, and apply the published formulas."}, "structure": {"cell": {"a": 4.687}, "sites": [["Cd", "4a", 0, 0, 0], ["O", "4b", 0.5, 0.5, 0.5]], "relaxed_in": "r²SCAN+rVV10", "starting_structure": "a measured one from the Crystallography Open Database"}, "values": {"longitudinal_sound_speed_of_a_polycrystal_in_km/s": 5.26, "shear_sound_speed_of_a_polycrystal_in_km/s": 2.58, "Debye_mean_of_the_sound_speeds_in_km/s": 2.9, "highest_sound_speed_in_any_direction_in_km/s": 5.34, "lowest_sound_speed_in_any_direction_in_km/s": 2.5, "acoustic_impedance_of_a_polycrystal_in_MRayl": 43.5, "Debye_temperature_from_the_elastic_constants_in_K": 368, "least_lattice_thermal_conductivity_at_300_K_by_Cahill's_model_in_W/(m_K)": 0.94, "lattice_thermal_conductivity_at_300_K_by_Slack's_formula_in_W/(m_K)": null}, "notes_on_the_results": {"notes": ["Sound, from the elastic constants by the DFT code's r²SCAN+rVV10: in a polycrystal 5.26 km/s lengthwise and 2.58 in shear, from a bulk modulus of 155 GPa, a shear modulus of 55.2 GPa and a density of 8.28 g/cm³. Its acoustic impedance is 43.5 MRayl.", "The three waves' speeds in km/s are 5.34, 2.50 and 2.50 along a. Over all directions they range from 2.50 to 5.34.", "Debye temperature: 368 K, from a mean speed of 2.90 km/s, which is over the single crystal's directions and weights the slowest waves most.", "Cahill's model gives 0.94 W/(m K) at 300 K for the conductivity that its lattice would have as a glass, which is roughly the least that it could have.", "In r²SCAN+rVV10 it is a metal, whose electrons carry and scatter heat, so Slack's estimate is left out."]}, "run_times": {"this_calculation": ["r²SCAN+rVV10 relaxation in a fixed cell for the elastic constants, 2 runs (2 atoms, 25×25×25 k-mesh, 1 step): 20 to 24 s each on 16 vCPUs (Intel Xeon)."]}}